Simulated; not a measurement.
{"material": "amorphous Ba₀.₇Sr₀.₃O₁ on 4H-SiC", "family": "amorphous insulators on GaN and silicon carbide", "design": {"channel": "4H-SiC", "host": "Ba", "guest": "Sr", "share": 0.3, "nitrogen": 0}, "what": "one cell of amorphous Ba₀.₇Sr₀.₃O₁", "formula": "Ba32Sr14O46", "method": "Quenched from the melt with the learned potential PET-MAD, which also gave the vibrations, and relaxed with its cell in r²SCAN (our DFT code). The gap with vibrations is from one snapshot, so its difference from the gap at rest is noisy. A gap is at Γ. It passes over one filled level for every 20 anions, and up to as many empty ones that are spread over fewer than ten atoms. Our DFT code is version 0.2.0, and VASP is version 6.6.1, in our patched build r10. PET-MAD gives forces in two ways, as the gradient of its energy and by a quicker direct prediction, which needn't agree with it. This cell was quenched with the gradient, and the glasses in the method's own check against measurements with the direct forces. The optical permittivity is from r²SCAN in VASP.", "check_against_measurements": {"summary": "Barriers for holes were compared with 18 photoemission values from three groups, mostly of simple oxides on GaN. A change of insulator within one group's values was 0.63 eV off, against 1.03 eV for predicting no change, but among the metal oxides alone it was hardly better than predicting no change. Barriers for electrons failed the same check (1.6 eV off, no better than no change), and oxynitrides, the interface's own dipole and the other properties are unchecked.", "properties": {"barrier for holes": {"bar": "missed, with an error in a change of 0.63 eV, where 0.5 was allowed and predicting no change gives 1.03", "least_change_taken_as_resolved": "0.65 eV"}}, "failed": {"barrier for electrons": "an error in a change of 1.63 eV, against a bar of 0.50 and 1.60 for predicting no change"}}, "known_limit": "Against 12 measured cases on GaN and SiC, ten of this method's conduction edges were within about 0.8 eV, as often high as low. MgO's was about 3 eV too low, and that of an oxide of Al and Ti 1.5 eV too high. So a change in the barrier for electrons between insulators was no better than predicting none.", "caveats": ["By our own rule, a cell is partly crystallised if its cations' strongest Bragg peak is over half a perfect crystal's. Glassy ones have 0.15 to 0.4 of it, and some lie between.", "The hybrid's gaps of these glasses can miss those of real films by about 2 eV either way. Silica's is 9.9 eV against a measured 8.9 (Afanas'ev and Stesmans, 2000), and MgO's barriers on GaN are 2.3 eV for holes and 0.1 for electrons, against a measured 1.2 and 2.8 (Supardan and colleagues, 2019)."], "quench_ps": 14.1, "partly_crystallised": false, "density_g_cm3": 5.112, "optical_permittivity_zz": 3.687, "gap_ev": {"r2scan": 2.573, "hse06": 3.465, "dielectric_dependent_pbe0": 4.357, "dielectric_dependent_pbe0_with_vibrations": 4.175}, "cations": {"Ba": {"anions_around": 4.938, "median_bond_angstrom": 2.663}, "Sr": {"anions_around": 4.714, "median_bond_angstrom": 2.478}}, "largest_force_left_ev_angstrom": 0.04, "structure_from_learned_potential": {"lattice_angstrom": [[12.831, 0.0, 0.0], [0.0, 12.831, 0.0], [0.0, 0.0, 12.831]], "sites_fractional": [["Sr", 0.5161, 0.2764, 0.3772], ["Ba", 0.051, 0.3748, 0.6048], ["Sr", 0.3465, 0.3104, 0.1389], ["O", 0.6886, 0.2803, 0.444], ["Ba", 0.4799, 0.098, 0.6628], ["Sr", 0.7762, 0.9063, 0.1579], ["O", 0.4238, 0.7645, 0.1096], ["O", 0.9006, 0.0293, 0.8034], ["Ba", 0.0274, 0.8767, 0.328], ["Sr", 0.0848, 0.0657, 0.0703], ["Ba", 0.4134, 0.5727, 0.6046], ["Ba", 0.8038, 0.5695, 0.0049], ["O", 0.2836, 0.2894, 0.3351], ["O", 0.4315, 0.1352, 0.476], ["Ba", 0.809, 0.6548, 0.2838], ["Ba", 0.1428, 0.6574, 0.5078], ["O", 0.5996, 0.9503, 0.5691], ["Ba", 0.0293, 0.786, 0.0358], ["O", 0.2089, 0.9364, 0.9788], ["O", 0.6927, 0.9356, 0.993], ["O", 0.1329, 0.2026, 0.5758], ["Sr", 0.5697, 0.4656, 0.1475], ["Ba", 0.5728, 0.1159, 0.1077], ["Sr", 0.8402, 0.0953, 0.9706], ["O", 0.1525, 0.7389, 0.6818], ["Ba", 0.4725, 0.7216, 0.2995], ["Ba", 0.8139, 0.6184, 0.6893], ["O", 0.7348, 0.473, 0.8287], ["O", 0.1258, 0.7653, 0.2116], ["Sr", 0.0419, 0.0991, 0.4578], ["O", 0.8761, 0.0023, 0.4998], ["Ba", 0.7896, 0.2799, 0.1685], ["Ba", 0.5611, 0.9888, 0.3824], ["O", 0.9393, 0.7344, 0.4797], ["Ba", 0.9993, 0.8665, 0.6333], ["O", 0.7565, 0.4781, 0.2076], ["O", 0.8556, 0.7296, 0.1237], ["Ba", 0.3114, 0.8827, 0.5262], ["O", 0.0382, 0.4001, 0.8035], ["O", 0.9592, 0.2197, 0.073], ["O", 0.3326, 0.2177, 0.7257], ["O", 0.3977, 0.9051, 0.3377], ["Ba", 0.8452, 0.3289, 0.7793], ["Ba", 0.6234, 0.3836, 0.6128], ["Sr", 0.0757, 0.3254, 0.9752], ["O", 0.7085, 0.0714, 0.2425], ["O", 0.6739, 0.7984, 0.3101], ["Sr", 0.8345, 0.8628, 0.8764], ["Sr", 0.5783, 0.5795, 0.8204], ["Ba", 0.2859, 0.8124, 0.8325], ["O", 0.4671, 0.4512, 0.7537], ["Ba", 0.2986, 0.0905, 0.321], ["Ba", 0.7607, 0.8283, 0.4945], ["O", 0.7104, 0.228, 0.0042], ["O", 0.9146, 0.6865, 0.8686], ["Sr", 0.3053, 0.2798, 0.5419], ["O", 0.8465, 0.4321, 0.6098], ["O", 0.6194, 0.6391, 0.6422], ["O", 0.1264, 0.9284, 0.4925], ["Ba", 0.0825, 0.5985, 0.8136], ["Ba", 0.0841, 0.2722, 0.2556], ["O", 0.1035, 0.0671, 0.2694], ["O", 0.332, 0.9665, 0.7197], ["Ba", 0.3151, 0.4798, 0.3711], ["Ba", 0.3048, 0.3738, 0.8265], ["Ba", 0.3947, 0.5925, 0.0014], ["Ba", 0.5883, 0.3221, 0.8876], ["O", 0.4241, 0.3861, 0.9867], ["Ba", 0.2871, 0.8822, 0.1583], ["O", 0.9313, 0.2552, 0.3814], ["O", 0.5393, 0.289, 0.1953], ["O", 0.6576, 0.2221, 0.7235], ["Ba", 0.7659, 0.054, 0.6689], ["O", 0.9346, 0.9547, 0.0607], ["O", 0.2126, 0.4736, 0.5629], ["Ba", 0.1862, 0.5838, 0.1507], ["O", 0.3341, 0.6872, 0.4583], ["O", 0.1643, 0.3943, 0.1241], ["O", 0.3961, 0.5339, 0.1995], ["Sr", 0.5705, 0.7888, 0.004], ["O", 0.183, 0.1864, 0.9315], ["Ba", 0.1714, 0.1026, 0.7382], ["O", 0.3621, 0.107, 0.132], ["O", 0.1955, 0.6372, 0.965], ["Ba", 0.8229, 0.4086, 0.417], ["O", 0.6107, 0.6014, 0.0103], ["O", 0.4568, 0.4158, 0.4884], ["Sr", 0.5844, 0.8147, 0.6975], ["O", 0.7713, 0.832, 0.704], ["Sr", 0.7904, 0.1338, 0.3958], ["Ba", 0.3351, 0.0799, 0.9399], ["O", 0.4808, 0.7449, 0.8434]]}, "structure_after_r2scan": {"lattice_angstrom": [[12.711, -0.359, 0.564], [-0.359, 12.867, -0.222], [0.564, -0.222, 12.664]], "sites_fractional": [["Sr", 0.5408, 0.2816, 0.3432], ["Ba", 0.0777, 0.3364, 0.631], ["Sr", 0.3731, 0.2689, 0.1126], ["O", 0.723, 0.3216, 0.3887], ["Ba", 0.4936, 0.0892, 0.6484], ["Sr", 0.7719, 0.9238, 0.1578], ["O", 0.3703, 0.7608, 0.1192], ["O", 0.9589, 0.1117, 0.7194], ["Ba", 0.0231, 0.8841, 0.3714], ["Sr", 0.0792, 0.0737, 0.0869], ["Ba", 0.4083, 0.5716, 0.5919], ["Ba", 0.7914, 0.5766, 0.9684], ["O", 0.2989, 0.266, 0.2906], ["O", 0.464, 0.1541, 0.4728], ["Ba", 0.8142, 0.6672, 0.2419], ["Ba", 0.1076, 0.6068, 0.5241], ["O", 0.5978, 0.9329, 0.569], ["Ba", 0.0239, 0.7956, 0.0276], ["O", 0.1891, 0.9382, 0.9873], ["O", 0.6617, 0.9227, 0.011], ["O", 0.1921, 0.192, 0.552], ["Sr", 0.5592, 0.4786, 0.1166], ["Ba", 0.6114, 0.1072, 0.0693], ["Sr", 0.9159, 0.1477, 0.9256], ["O", 0.1623, 0.7257, 0.6859], ["Ba", 0.4419, 0.7163, 0.2921], ["Ba", 0.8135, 0.627, 0.6805], ["O", 0.7118, 0.4639, 0.7972], ["O", 0.0193, 0.746, 0.2231], ["Sr", 0.0152, 0.0998, 0.5245], ["O", 0.8577, 0.997, 0.4825], ["Ba", 0.7771, 0.3074, 0.1567], ["Ba", 0.5609, 0.977, 0.3748], ["O", 0.9415, 0.731, 0.5247], ["Ba", 0.9982, 0.8401, 0.6769], ["O", 0.7589, 0.4993, 0.1478], ["O", 0.8287, 0.7532, 0.0738], ["Ba", 0.293, 0.8444, 0.5391], ["O", 0.0257, 0.3654, 0.8398], ["O", 0.9707, 0.2345, 0.1037], ["O", 0.34, 0.1989, 0.7486], ["O", 0.3753, 0.9069, 0.3497], ["Ba", 0.8414, 0.3276, 0.759], ["Ba", 0.6308, 0.3949, 0.581], ["Sr", 0.0829, 0.3606, 0.0108], ["O", 0.6971, 0.0859, 0.2466], ["O", 0.684, 0.8138, 0.306], ["Sr", 0.8099, 0.853, 0.9098], ["Sr", 0.55, 0.5584, 0.8161], ["Ba", 0.2735, 0.8044, 0.8371], ["O", 0.4642, 0.4185, 0.7109], ["Ba", 0.2823, 0.0965, 0.3909], ["Ba", 0.7516, 0.8198, 0.4924], ["O", 0.7535, 0.2282, 0.9383], ["O", 0.9336, 0.6996, 0.8414], ["Sr", 0.3579, 0.299, 0.5798], ["O", 0.9358, 0.475, 0.6134], ["O", 0.6145, 0.6396, 0.6382], ["O", 0.1294, 0.9476, 0.5381], ["Ba", 0.0789, 0.5691, 0.8118], ["Ba", 0.0919, 0.2592, 0.2794], ["O", 0.1133, 0.0432, 0.2702], ["O", 0.338, 0.9465, 0.723], ["Ba", 0.3041, 0.4518, 0.362], ["Ba", 0.3022, 0.3667, 0.8346], ["Ba", 0.351, 0.5858, 0.0179], ["Ba", 0.5869, 0.3017, 0.8618], ["O", 0.4404, 0.4084, 0.9675], ["Ba", 0.2964, 0.9329, 0.1653], ["O", 0.9558, 0.248, 0.4382], ["O", 0.5639, 0.2968, 0.1515], ["O", 0.664, 0.2178, 0.6797], ["Ba", 0.7699, 0.0431, 0.6757], ["O", 0.9265, 0.9782, 0.0082], ["O", 0.2325, 0.4559, 0.6257], ["Ba", 0.1482, 0.6113, 0.2094], ["O", 0.2996, 0.6582, 0.4383], ["O", 0.0875, 0.4666, 0.3305], ["O", 0.3899, 0.5354, 0.2005], ["Sr", 0.5334, 0.7845, 0.0058], ["O", 0.212, 0.2261, 0.0041], ["Ba", 0.1807, 0.0752, 0.7059], ["O", 0.4134, 0.0828, 0.079], ["O", 0.1478, 0.5523, 0.0034], ["Ba", 0.8979, 0.4286, 0.4225], ["O", 0.6004, 0.618, 0.9905], ["O", 0.4693, 0.42, 0.4649], ["Sr", 0.5755, 0.8083, 0.7098], ["O", 0.7642, 0.8473, 0.7262], ["Sr", 0.7906, 0.1521, 0.3964], ["Ba", 0.3239, 0.0781, 0.9157], ["O", 0.4494, 0.7232, 0.8437]]}, "run_times": ["r²SCAN and HSE06 on the channel's crystal in our DFT code (8 atoms): 8 s on 16 vCPUs (Intel Xeon).", "melt and quench of the insulator on the channel with PET-MAD, 10 runs (266 atoms): 1,106 to 1,861 s each on 16 vCPUs (AMD EPYC).", "r²SCAN relaxation of the stack in our DFT code, 10 runs (362 atoms): 361 to 1,003 s each on 16 vCPUs (Intel Xeon).", "melt, quench and vibrations of the glass with PET-MAD, on its energy's gradient, 6 runs (92 atoms): 1,599 to 2,182 s each on 4 vCPUs (Intel Xeon).", "r²SCAN relaxation of the glass in our DFT code, 6 runs (92 atoms): 486 to 1,267 s each on 16 vCPUs (AMD EPYC, Intel Xeon).", "levels of the glass in our DFT code, once with HSE06 and twice with dielectric-dependent PBE0, 6 runs (92 atoms): 263 to 602 s each on 16 vCPUs (AMD EPYC, Intel Xeon)."]}